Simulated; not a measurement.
{"formula": "DyPtSn", "space_group": "P-62m", "property": "relaxed structure and formation energy", "method": {"name": "r²SCAN", "program": "our DFT code", "known_error": "On compounds of trivalent lanthanides with 4f in the core in our tests, it missed measured volumes by 1.5% and five formation enthalpies by 0.1 eV per atom on average. Its competing phases and elements may have used one too. Put on one zero, their energies agreed within 0.13 meV per atom in nine of ten, but about one magnetic run in fifty ended in another state."}, "notes": ["A learned potential took the relaxation's first steps, and DFT finished it. No distortion of lower symmetry was looked for, except any that an order of spins or orbitals brings, so the crystal may be unstable against one.", "The values with spin–orbit coupling rest on a further run, with no atom moved. All the others leave it out. In our tests on six compounds, our DFT code and VASP differed by 0.01 eV per atom on average in the coupling's effect on the formation energy. The coupling's change in the states at the Fermi level is from a coarse mesh of k-points, which in our tests left it up to 0.06 per eV per atom off.", "The hull is built from a list of measured and predicted phases of these elements, in the same method. Most of those were relaxed by a learned potential and then loosely by DFT, which in a few left the potential's cell as it was.", "The states at the Fermi level are averaged over about 0.1 eV.", "A label such as Pt1 counts that element's sites, in the structure's order.", "The formation energy is relative to hcp Dy (taken without spin, though weak 5d moments would lower it by about 20 meV per atom), fcc Pt and grey Sn.", "Dy is calculated as trivalent, with its 4f electrons held in the core, so their moment and levels are left out. Its PAW file is pslibrary's, regenerated with an added f projector that was set by agreement with VASP.", "Holding 4f in the core leaves false steps in formation energy from one lanthanide to the next. The energy above the hull mostly cancels these steps. r²SCAN puts grey tin, the reference for Sn, about 0.1 eV per atom too far below white tin, the metal (against the real difference in Mehl et al., arXiv:2010.07168). So a metal's formation energy can be about 0.1 eV too high for each Sn atom, as our fit to measured intermetallics also finds, with a wide scatter. That changes its energy above the hull only where elemental Sn is a competing phase. A frozen 4f shell overstates the lanthanides' contraction. In our r²SCAN tests against measured cells, insulators' volumes were typically 2% too large with Pr or Nd and 1 to 2% too small with Dy to Tm, against 0.5% too large with Y, La or Lu.", "Its values with spin–orbit coupling are our DFT code's without it, plus the changes that VASP finds in r²SCAN, since our DFT code can't add it with our PAW files that hold 4f electrons in the core."], "caution": "Some of these results are doubtful; see the notes after them.", "structure": {"cell": {"a": 7.467, "c": 4.005}, "sites": [["Dy", "3f", 0.4059, 0, 0], ["Pt", "1a", 0, 0, 0], ["Pt", "2d", "1/3", "2/3", 0.5], ["Sn", "3g", 0.7415, 0, 0.5]], "relaxed_in": "r²SCAN", "before_relaxation": {"source": "a calculated one from the Materials Project", "space_group": "P-62m", "cell": {"a": 7.467, "c": 4.012}, "sites": [["Dy", "3f", 0.4057, 0, 0], ["Pt", "1a", 0, 0, 0], ["Pt", "2d", "1/3", "2/3", 0.5], ["Sn", "3g", 0.7412, 0, 0.5]]}}, "values": {"formation_energy_eV_per_atom": -1.201, "energy_above_hull_meV_per_atom": 0, "band_gap_eV": 0.0, "states_at_fermi_level_per_eV_per_atom": 0.29, "unenhanced_sommerfeld_coefficient_mJ_per_K2_per_mol_of_atoms": 0.67, "density_g_per_cm3": 12.27, "volume_Å3_per_atom": 21.49, "magnetic_order_without_4f_moments": "none", "formation_energy_with_spin_orbit_eV_per_atom": -1.182, "band_gap_with_spin_orbit_eV": 0.0, "states_at_fermi_level_with_spin_orbit_per_eV_per_atom": 0.29, "dimensions_of_bonding": 3, "is_polar": false, "nearest_neighbours_Å": {"Pt–Sn": 2.78, "Dy–Pt": 3.02}, "neighbours": {"Dy": "5 Pt (4 at 3.02 and 1 at 3.03 Å) and 6 Sn (2 at 3.21 and 4 at 3.33 Å)", "Pt1": "6 Sn at 2.78 Å and 3 Dy at 3.03 Å", "Pt2": "3 Sn at 2.81 Å and 6 Dy at 3.02 Å", "Sn": "4 Pt (2 at 2.78 and 2 at 2.81 Å), 6 Dy (2 at 3.21 and 4 at 3.33 Å) and 2 Sn at 3.34 Å"}, "shortest_distances_of_other_pairs_Å": {"Dy–Dy": 3.93}, "lowest_mixture_of_other_formulas": [{"formula": "Dy2Pt2Sn", "space_group": "P4/mbm", "share_of_atoms": 0.556, "formation_energy_eV_per_atom": -1.245, "structure_is_by_analogy": true}, {"formula": "DyPtSn2", "space_group": "Immm", "share_of_atoms": 0.444, "formation_energy_eV_per_atom": -0.804, "structure_is_by_analogy": true}], "energy_above_that_mixture_meV_per_atom": -151}, "measured": ["The measured magnetic order is antiferromagnetic, collinear, by neutron diffraction, at low temperature (Szytula et al., Journal of Magnetism and Magnetic Materials, 1996). The calculation holds the 4f electrons of Dy in the core, and so leaves out their moments.", "The measured ordered moment of its Dy atoms is 7.1 ± 0.1 μB, by neutron diffraction (Szytula et al., Journal of Magnetism and Magnetic Materials, 1996). The calculation holds the 4f electrons of Dy in the core, and so leaves out their moments.", "The measured Néel temperature is 9.5 K (Szytula et al., Journal of Magnetism and Magnetic Materials, 1996). The calculation holds the 4f electrons of Dy in the core, and so leaves out their moments.", "The measured direction of the moments is in the basal plane, by neutron diffraction (Szytula et al., Journal of Magnetism and Magnetic Materials, 1996). The calculation holds the 4f electrons of Dy in the core, and so leaves out their moments.", "A real order can be non-collinear, or repeat over a longer distance than any of the few arrangements that are calculated.", "An ordered moment that is measured by neutrons includes the orbital part, and in an antiferromagnet is lowered by zero-point fluctuations of the spins, while a calculated one is the spin within a sphere."], "notes_on_the_results": {"notes": ["Learned potentials relaxed some other structures of this formula and put them higher, and DFT didn't calculate them, so one may still be lower. The nearest is in space group Pnma, and is estimated to lie about 20 meV per atom higher.", "The relaxed crystal is itself among the listed phases, one from the Materials Project, and the Materials Project or the COD lists a sample in its space group.", "No lower state came from starting with parallel spins."]}, "run_times": {"relaxation_and_ground_state": ["The learned potential PET-OMat, first guess at the structure, which DFT may not use (9 atoms): 9 s on 4 vCPUs (AMD EPYC).", "Our DFT code, r²SCAN single point, 5 runs (9 atoms): from 13 s (225 k-points, light settings) to 27 s (588 k-points) on 4 vCPUs (AMD EPYC), summing to 1.8 min.", "Our DFT code, r²SCAN relaxation (9 atoms, 225 k-points, 4 steps): 26 s on 4 vCPUs (AMD EPYC).", "Our DFT code, r²SCAN single point with band energies (9 atoms, 270 k-points, bands at 120 k-points): 15 s on 16 vCPUs (AMD EPYC)."]}}